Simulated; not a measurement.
{"material": "amorphous SiO₂/largely crystalline HfO₂ with an oxide layer of 50% La and 50% Pa", "family": "dipole layers between amorphous silica and largely crystalline hafnia", "design": {"dopant": "La", "codopant": "Pa", "share": 50}, "added_cations_1e14_per_cm2": {"La": 3.63, "Pa": 3.63}, "method": "Learned potentials made this structure. NEP89 quenched the two films, and PET-MAD relaxed them, and then, with every mass set to 25 u, melted the middle of the stack at 5000 K, held it at 3200 K for 4.5 ps, cooled it to 1400 K in 9 ps and then to 100 K, and relaxed it. r²SCAN at 500 eV (PAW, Γ point, dipole correction) then relaxed it for up to 12 steps, towards 0.12 eV/Å. Atoms tagged 0 stayed where the potentials put them, and those tagged 2 moved as one body. The undoped stacks' and crystalline oxides' values were calculated beforehand in the DFT code, with the same PAW files. A threshold shift is the vacuum step of a blank, which is the same stack with a layer of HfO₂, less this stack's.", "check_against_measurements": "This method missed its check: for six elements, differences between mean shifts were 0.32 V off, where 0.25 was allowed and predicting no change gives 0.44. That supports a large change's direction, and not its size. The other quantities are unchecked. No measured shift was compared for Pa.", "limits": "There is no silicon channel, gate metal or fixed charge, and the layer was put at the interface by hand. The potentials have no explicit long-range electrostatics. PET-MAD's energies favour large dipoles more than r²SCAN's do, so it probably exaggerates differences between layers. The slab's free faces can set its gap. The melt's height is fixed by an assumed volume for each oxide, which the added thickness mostly repeats.", "note": "This is one small glass. Its step scatters from glass to glass by 0.6 to 1.2 V, depending on the layer, so only the mean of many is a prediction. A state's shares are as the DFT code divides it among the atoms, and another division would give other shares.", "zero_of_the_shifts": "The blank only adds HfO₂ to HfO₂, which should shift nothing, yet its vacuum step lies 0.26 ± 0.05 V from that of the stack with no layer, for an unknown cause. So the zero of these shifts is unsure by about that much, and those from the blank were mostly more negative than the measured ones.", "threshold_shift_of_all_cells_V": {"mean": -0.387, "standard_error": 0.07, "cells": 128, "mean_from_the_stack_with_no_layer": -0.122}, "r2SCAN": {"vacuum_step_hafnia_less_silica_eV": -0.288, "slab_gap_eV": 2.794, "highest_filled_state_shares": {"Si": 0.0, "O": 0.95, "Hf": 0.04, "Pa": 0.01, "La": 0.0}, "lowest_empty_state_shares": {"Si": 0.0, "O": 0.11, "Hf": 0.01, "Pa": 0.88, "La": 0.0}, "threshold_shift_V": -1.687, "largest_force_left_eV_per_angstrom": 0.064, "dopants": {"La": {"effective_coordination_number": 4.65, "oxygen_bond_angstrom": 2.393, "share_of_its_oxygens_on_Si": 0.53, "share_of_its_oxygens_on_Hf": 0.42}, "Pa": {"effective_coordination_number": 5.86, "oxygen_bond_angstrom": 2.192, "share_of_its_oxygens_on_Si": 0.27, "share_of_its_oxygens_on_Hf": 0.77}}, "Si_O_Si_bridges": 41, "oxygens_on_one_Si": 14, "O_O_bonds": 0}, "structure_from_the_learned_potentials": {"cell_angstrom": [10.5, 10.5, 30.0], "elements": "Si Si O O O Si O Si Si O O Si O O Si O O O O O O Si O O Si Si Si Si O O O Si O O O O Si O Si O O O O O Si O O O Si O O Si O Si O O Si O O O Si O Si O O O O O Si O Si O O O O Hf O Hf O Hf O O Hf O Hf Hf O O Hf O O O Hf O Hf O Hf O O O Hf O Hf O Hf Hf O Hf O O O O O O O O O O O O Hf O O O O Hf Hf O O Hf O O O Hf Hf Hf O Hf O O Hf O O O Pa Pa O O La O O O O La Pa La O Pa O O O O La O O O O O", "tags": "011011000100011110110110101111011001110111111100100100111010000011000100212111112222122221121212211111221112212111212121221212121222212221112211111111111111111111111111", "positions_angstrom": [[5.265, 9.789, 6.439], [7.364, 5.894, 9.442], [10.262, 5.326, 14.201], [4.364, 3.748, 6.844], [8.433, 5.384, 10.63], [0.732, 5.552, 12.901], [2.082, 4.79, 7.494], [4.171, 7.804, 8.452], [0.012, 1.104, 7.166], [2.302, 0.42, 14.396], [4.382, 6.175, 8.171], [0.307, 8.926, 6.174], [2.952, 1.602, 7.649], [7.928, 5.117, 16.155], [8.762, 9.375, 11.194], [3.705, 5.57, 18.395], [6.36, 7.083, 10.04], [5.263, 8.869, 7.816], [9.281, 2.778, 10.447], [8.345, 0.422, 10.998], [6.665, 4.502, 8.964], [3.371, 9.402, 10.792], [1.786, 2.91, 9.413], [0.81, 10.486, 6.277], [8.284, 1.984, 11.435], [8.231, 9.89, 6.411], [0.829, 8.543, 12.577], [6.038, 7.893, 11.484], [3.668, 2.283, 13.446], [0.985, 8.654, 14.164], [0.596, 0.721, 8.664], [6.315, 4.753, 15.983], [5.843, 6.337, 16.189], [3.448, 6.298, 5.803], [4.139, 8.991, 5.513], [7.5, 8.56, 11.827], [1.961, 9.516, 15.144], [6.818, 2.594, 11.061], [2.056, 1.378, 8.982], [2.203, 9.11, 11.879], [9.282, 8.467, 9.958], [9.93, 0.596, 14.594], [3.422, 8.776, 15.177], [0.931, 2.571, 13.739], [9.722, 4.326, 10.433], [4.77, 4.133, 10.82], [1.498, 8.148, 5.383], [10.365, 4.466, 8.97], [9.92, 2.141, 14.191], [6.758, 9.815, 5.752], [2.825, 8.132, 7.594], [5.858, 3.4, 9.944], [8.307, 6.558, 8.263], [2.994, 7.885, 5.986], [3.616, 8.064, 9.925], [2.92, 0.289, 9.995], [2.36, 2.071, 14.384], [8.932, 0.849, 6.803], [10.008, 9.43, 12.227], [9.318, 9.075, 5.485], [3.603, 5.219, 7.064], [0.397, 2.699, 7.055], [4.455, 2.186, 7.45], [5.073, 0.924, 6.613], [2.599, 2.644, 15.85], [0.136, 4.597, 11.709], [5.297, 2.321, 8.849], [10.45, 8.149, 7.592], [1.056, 3.74, 8.164], [4.914, 9.251, 11.538], [9.045, 8.014, 8.422], [8.076, 9.159, 7.844], [2.048, 5.745, 24.557], [2.054, 4.442, 20.986], [9.043, 5.745, 24.554], [0.439, 8.201, 17.611], [4.862, 8.432, 18.061], [9.024, 1.784, 17.47], [9.005, 10.291, 21.013], [7.115, 0.503, 20.536], [9.036, 2.935, 24.613], [2.042, 0.494, 24.563], [0.294, 1.786, 24.191], [0.298, 0.533, 22.608], [3.653, 1.559, 20.467], [9.05, 9.624, 23.094], [9.048, 0.496, 24.565], [0.294, 3.259, 22.805], [3.795, 7.034, 24.189], [2.265, 5.399, 13.174], [5.412, 4.579, 20.967], [5.545, 8.184, 24.617], [3.717, 5.545, 20.457], [5.541, 0.494, 24.55], [6.974, 7.777, 20.3], [7.303, 0.527, 22.607], [2.046, 4.372, 23.086], [9.207, 3.938, 20.877], [3.784, 2.977, 19.118], [7.008, 0.017, 13.685], [3.51, 3.731, 17.295], [5.753, 9.531, 21.005], [9.041, 4.37, 23.088], [7.281, 5.781, 22.607], [0.264, 7.04, 20.775], [0.451, 3.757, 19.837], [0.329, 5.733, 19.387], [5.538, 4.374, 23.09], [2.048, 2.937, 24.614], [8.232, 7.444, 14.742], [2.045, 8.187, 24.615], [4.967, 7.206, 20.433], [7.532, 1.704, 18.88], [9.38, 3.643, 18.193], [7.3, 8.505, 22.805], [7.65, 0.795, 16.386], [5.54, 5.742, 24.568], [6.54, 8.899, 16.108], [3.783, 0.525, 22.602], [6.212, 4.366, 14.407], [5.546, 9.616, 23.086], [5.538, 2.935, 24.614], [0.215, 8.711, 19.549], [3.796, 8.501, 22.797], [5.65, 1.828, 20.766], [3.79, 1.785, 24.183], [7.656, 7.172, 16.875], [3.792, 3.249, 22.789], [2.444, 8.154, 18.282], [7.294, 7.034, 24.191], [0.298, 8.505, 22.795], [0.3, 5.782, 22.602], [7.288, 3.255, 22.795], [0.375, 0.176, 20.335], [0.298, 7.038, 24.185], [2.047, 9.623, 23.088], [3.8, 5.778, 22.606], [3.602, 8.668, 19.869], [7.14, 6.524, 18.75], [3.57, 5.207, 15.788], [7.291, 1.788, 24.185], [9.05, 8.185, 24.617], [2.374, 7.194, 20.729], [4.801, 0.732, 16.156], [5.862, 10.386, 17.565], [8.341, 9.677, 14.97], [8.805, 2.374, 12.964], [9.6, 2.884, 15.624], [4.296, 4.606, 12.993], [2.204, 9.902, 20.942], [5.668, 3.766, 17.077], [1.36, 6.663, 16.49], [0.428, 7.031, 12.224], [4.796, 0.107, 13.947], [0.008, 4.926, 16.585], [7.153, 4.031, 19.638], [8.796, 7.346, 20.926], [3.683, 7.058, 16.765], [1.428, 3.932, 17.832], [5.747, 6.778, 12.583], [1.194, 9.683, 16.511], [7.226, 9.433, 19.029], [7.943, 5.719, 13.472], [4.032, 0.142, 19.16], [9.094, 8.898, 16.821], [10.285, 0.81, 18.527], [1.452, 1.943, 20.328], [9.545, 6.596, 17.399]]}, "structure_after_r2SCAN": {"cell_angstrom": [10.5, 10.5, 30.0], "elements": "Si Si O O O Si O Si Si O O Si O O Si O O O O O O Si O O Si Si Si Si O O O Si O O O O Si O Si O O O O O Si O O O Si O O Si O Si O O Si O O O Si O Si O O O O O Si O Si O O O O Hf O Hf O Hf O O Hf O Hf Hf O O Hf O O O Hf O Hf O Hf O O O Hf O Hf O Hf Hf O Hf O O O O O O O O O O O O Hf O O O O Hf Hf O O Hf O O O Hf Hf Hf O Hf O O Hf O O O Pa Pa O O La O O O O La Pa La O Pa O O O O La O O O O O", "tags": "011011000100011110110110101111011001110111111100100100111010000011000100212111112222122221121212211111221112212111212121221212121222212221112211111111111111111111111111", "positions_angstrom": [[5.265, 9.789, 6.439], [7.338, 5.909, 9.429], [10.265, 5.452, 14.151], [4.364, 3.748, 6.844], [8.407, 5.432, 10.623], [0.685, 5.694, 12.824], [2.082, 4.79, 7.494], [4.171, 7.804, 8.452], [0.012, 1.104, 7.166], [2.267, 0.564, 14.248], [4.382, 6.175, 8.171], [0.307, 8.926, 6.174], [2.952, 1.602, 7.649], [7.881, 5.34, 16.065], [8.709, 9.466, 11.13], [3.68, 5.798, 18.26], [6.327, 7.119, 9.985], [5.263, 8.869, 7.816], [9.225, 2.835, 10.416], [8.281, 0.502, 10.899], [6.665, 4.502, 8.964], [3.323, 9.404, 10.761], [1.788, 2.909, 9.407], [0.81, 10.486, 6.277], [8.23, 2.048, 11.411], [8.231, 9.89, 6.411], [0.726, 8.639, 12.519], [6.001, 7.956, 11.421], [3.635, 2.456, 13.388], [0.915, 8.787, 14.095], [0.596, 0.721, 8.664], [6.27, 4.969, 15.896], [5.783, 6.547, 16.111], [3.448, 6.298, 5.803], [4.139, 8.991, 5.513], [7.449, 8.64, 11.744], [1.917, 9.68, 15.024], [6.758, 2.654, 11.068], [2.056, 1.378, 8.982], [2.114, 9.114, 11.792], [9.277, 8.52, 9.941], [9.95, 0.762, 14.534], [3.362, 8.914, 15.047], [0.916, 2.736, 13.638], [9.693, 4.368, 10.422], [4.71, 4.199, 10.746], [1.498, 8.148, 5.383], [10.365, 4.466, 8.97], [9.915, 2.306, 14.123], [6.758, 9.815, 5.752], [2.825, 8.132, 7.594], [5.818, 3.432, 9.932], [8.307, 6.558, 8.263], [2.994, 7.885, 5.986], [3.58, 8.056, 9.909], [2.916, 0.304, 9.98], [2.324, 2.214, 14.312], [8.932, 0.849, 6.803], [9.933, 9.574, 12.185], [9.318, 9.075, 5.485], [3.603, 5.219, 7.064], [0.397, 2.699, 7.055], [4.455, 2.186, 7.45], [5.073, 0.924, 6.613], [2.519, 2.771, 15.79], [0.129, 4.672, 11.672], [5.297, 2.321, 8.849], [10.45, 8.149, 7.592], [1.056, 3.74, 8.164], [4.864, 9.287, 11.485], [9.045, 8.014, 8.422], [8.076, 9.159, 7.844], [2.015, 6.082, 24.421], [2.002, 4.782, 20.844], [9.01, 6.081, 24.417], [0.395, 8.413, 17.505], [4.838, 8.687, 17.904], [8.948, 2.04, 17.354], [8.967, 10.598, 20.868], [7.068, 0.806, 20.411], [9.004, 3.272, 24.477], [2.009, 0.831, 24.427], [0.262, 2.123, 24.055], [0.265, 0.869, 22.471], [3.604, 1.786, 20.354], [9.017, 9.96, 22.957], [9.015, 0.832, 24.428], [0.261, 3.596, 22.668], [3.762, 7.371, 24.053], [2.237, 5.685, 13.016], [5.371, 4.885, 20.83], [5.512, 8.521, 24.48], [3.69, 5.862, 20.33], [5.508, 0.831, 24.413], [6.952, 8.084, 20.188], [7.27, 0.864, 22.47], [2.013, 4.709, 22.949], [9.196, 4.293, 20.738], [3.719, 3.212, 19.014], [6.99, 0.208, 13.533], [3.456, 3.918, 17.191], [5.714, 9.833, 20.87], [9.008, 4.706, 22.951], [7.248, 6.118, 22.471], [0.241, 7.324, 20.639], [0.448, 4.063, 19.712], [0.321, 6.07, 19.183], [5.505, 4.711, 22.953], [2.015, 3.273, 24.478], [8.182, 7.663, 14.629], [2.013, 8.523, 24.479], [4.936, 7.503, 20.284], [7.466, 1.989, 18.744], [9.362, 3.916, 18.073], [7.267, 8.842, 22.668], [7.634, 0.988, 16.259], [5.508, 6.079, 24.431], [6.495, 9.158, 15.951], [3.75, 0.862, 22.466], [6.177, 4.561, 14.326], [5.513, 9.953, 22.95], [5.505, 3.271, 24.478], [0.214, 9.009, 19.423], [3.764, 8.838, 22.66], [5.588, 2.103, 20.663], [3.757, 2.122, 24.047], [7.58, 7.43, 16.766], [3.76, 3.586, 22.652], [2.432, 8.347, 18.144], [7.262, 7.371, 24.055], [0.265, 8.842, 22.658], [0.267, 6.119, 22.466], [7.255, 3.591, 22.658], [0.333, 0.474, 20.187], [0.265, 7.375, 24.049], [2.014, 9.959, 22.951], [3.767, 6.115, 22.469], [3.576, 8.954, 19.713], [7.121, 6.807, 18.654], [3.528, 5.374, 15.676], [7.258, 2.125, 24.049], [9.018, 8.521, 24.48], [2.347, 7.52, 20.613], [4.737, 0.945, 15.994], [5.789, 10.611, 17.437], [8.322, 9.892, 14.85], [8.777, 2.493, 12.912], [9.574, 3.09, 15.526], [4.24, 4.764, 12.915], [2.22, 10.27, 20.765], [5.631, 3.978, 16.986], [1.321, 6.866, 16.395], [0.23, 7.149, 12.172], [4.792, 0.275, 13.837], [-0.059, 5.165, 16.524], [7.122, 4.327, 19.537], [8.779, 7.645, 20.798], [3.612, 7.239, 16.639], [1.401, 4.194, 17.716], [5.717, 6.85, 12.522], [1.186, 9.873, 16.408], [7.184, 9.708, 18.898], [7.939, 5.893, 13.429], [4.051, 0.423, 18.983], [9.052, 9.134, 16.689], [10.234, 1.088, 18.382], [1.394, 2.249, 20.189], [9.48, 6.849, 17.232]]}, "run_times": ["melt and quench of 2 cells with the learned potential PET-MAD, 64 runs (168 atoms): 1,933 to 6,230 s each on 4 vCPUs (AMD EPYC, Intel Xeon).", "r²SCAN relaxation, 128 runs (168 atoms): 371 to 2,107 s each on 16 vCPUs (AMD EPYC, Intel Xeon).", "HSE06 single point, 4 runs (168 atoms): 621 to 896 s each on 16 vCPUs (AMD EPYC, Intel Xeon)."]}